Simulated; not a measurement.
{"formula": "CClF3", "space_group": "Cmc2_1", "property": "effective masses", "method": {"name": "r²SCAN+rVV10 without spin–orbit coupling or phonons, as the bare bands' conductivity masses, averaged over each edge's carriers at 300 K", "program": "The DFT code and BoltzTraP2 26.3.1"}, "notes": ["A carrier's mass is the harmonic mean over directions.", "The distance to the next band is the least at one k-point, among the states within 0.1 eV of the edge.", "Values are capped at 50 mₑ. A heavier mass is only rough, and the interpolation's noise can make it far too light.", "Coordinates of k are in the reciprocal axes of the conventional cell.", "The remaining notes are on the crystal's structure and ground state.", "In a crystal of molecules, the gap in r²SCAN+rVV10 was typically 35 to 45% narrower than by G₀W₀ in our tests."], "caution": "Some of these results are doubtful; see the notes after them.", "structure": {"cell": {"a": 7.024, "b": 9.472, "c": 4.571}, "sites": [["C", "4a", 0, 0.184, 0], ["Cl", "4a", 0, 0.3636, 0.0986], ["F", "4a", 0, 0.1705, 0.7107], ["F", "8b", 0.1535, 0.1201, 0.1064]], "relaxed_in": "r²SCAN+rVV10", "starting_structure": "a calculated one from the Materials Project"}, "values": {"electron_mass_mₑ": 2.4, "electron_masses_by_direction_mₑ": {"along b": 1.3, "along a": 3.0, "along c": 5.7}, "electron_density_of_states_mass_mₑ": 2.5, "effective_density_of_conduction_states_at_300_K_per_cm3": 9.9e+19, "conduction_bottom_at": "Γ", "distance_to_the_next_conduction_band_eV": 0.24, "hole_mass_mₑ": 14, "hole_masses_by_direction_mₑ": {"along c": 5.4, "along b": 49, "along a": "over 50"}, "hole_density_of_states_mass_mₑ": 21, "effective_density_of_valence_states_at_300_K_per_cm3": 2.4e+21, "valence_top_at": "zone-boundary point k = (0, 1, 0)", "distance_to_the_next_valence_band_eV": 0.0}, "ground_state": {"method": "r²SCAN+rVV10", "program": "dft", "energy_above_hull_meV_per_atom": 19, "magnetic_order": "none"}, "notes_on_the_results": {"notes": ["The valence band comes within 0.02 eV of its top at Γ too.", "Holes, whose edge lies at the zone-boundary point k = (0, 1, 0): 5.37 mₑ along c, 48.8 along b and 98 along a, with a harmonic mean of 13.8. Their band comes within 0.02 eV of that edge at Γ, where the gap counts as direct. Their density-of-states mass, with all bands and valleys, is 21.0 mₑ. At the edge's own wavevector, the next band lies 0.21 eV lower. Among the states within 0.1 eV of the edge, that vertical distance falls to zero."], "on_the_method": {"known_error": "We have no test on crystals of molecules or on bands as narrow as its holes', whose masses depend strongly on the functional, and whose real carriers often hop as small polarons."}}, "run_times": {"this_property": ["r²SCAN+rVV10 single point with band energies, 3 runs (10 atoms, 75 k-points): from 7 s (bands at 1 k-point) to 15 s (bands at 75 k-points) on 4 vCPUs (AMD EPYC), summing to 35 s.", "r²SCAN+rVV10 single point with band energies, 3 runs (10 atoms, 75 k-points): from 9 s (bands at 215 k-points) to 12 s (bands at 320 k-points) on 16 vCPUs (AMD EPYC), summing to 31 s.", "BoltzTraP2, band interpolation and Boltzmann transport (10 atoms, 6 bands, 325 irreducible k-points): 14 s on 4 vCPUs (AMD EPYC).", "Together these used 12 vCPU-minutes."]}}